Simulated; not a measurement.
{"formula": "Hf3S4", "space_group": "Cmmm", "property": "optical response and colour of a metal", "method": {"name": "r²SCAN", "program": "dft", "known_error": "In our tests on 21 metals, its reflectance near 633 nm missed the measured one by 4 percentage points in the median, but by 19 to 28 in copper, TiN and AuAl₂, and in an earlier test by 38 in VN."}, "notes": ["The spectrum is that of independent particles, without local fields or spin–orbit coupling. The free electrons' damping isn't calculated, but taken as 0.1 eV. The transitions between bands are smeared by 0.1 eV, and their lifetimes, which would smooth peaks and dips, are left out.", "A reflectance is a flat surface's at normal incidence, and the colour is that of its mirror reflection in daylight. They and ε are means over polarisations. The film is free-standing and has that mean ε, and the sunlight is AM1.5G. The sphere is far smaller than the wavelength, and a value for a range is a mean over photon energy. The dip is the lowest clear local minimum from 390 to 750 nm, and its place is only rough.", "The lowest plasmon is taken as the first energy at which ε₁ rises through zero with an ε₂ under 2, or under 5 if that zero is sharp. The strongest peak of energy loss can lie far higher. Over 8 eV ε₁ often grazes zero, so the plasmon can be many eV wide, and another zero could have counted. Its energy hasn't been tested against measurement."], "values": {"unscreened_plasma_energy_of_free_electrons_eV": 5.56, "least_unscreened_plasma_energy_over_polarisations_eV": 5.06, "polarisation_of_plasmon_and_onset": "along c", "lowest_plasmon_eV": 20.95, "interband_onset_eV": null, "reflectance_percent": {"450 nm": 34, "550 nm": 63, "633 nm": 71, "650 nm": 72}, "permittivity_at_633_nm": {"ε1": -9.0, "ε2": 6.6}, "dip_in_reflectance": {"wavelength_nm": 400, "reflectance_percent": 13}, "interband_ε2": {"0.5 eV": 12, "0.75 eV": 11, "1 eV": 21, "1.25 eV": 34, "1.5 eV": 14, "2 eV": 5.9, "3 eV": 2.2, "5 eV": 4.5}, "plasmonic_quality_−ε1/ε2_at_633_nm": 1.4, "colour_CIELAB": {"L*": 83, "a*": -4, "b*": 29, "C*": 29}, "sunlight_absorbed_by_an_opaque_piece_percent": 34, "daylight_through_a_10_nm_film_percent": 56, "width_of_hyperbolic_range_eV": 0.0, "absorption_of_a_small_sphere_in_water_um2_per_um3": {"400 to 700 nm": 44, "700 to 1350 nm": 4.5}, "mean_interband_ε2_from_800_to_2500_nm": 19}, "structure": {"cell": {"a": 7.283, "b": 10.06, "c": 3.613}, "sites": [["Hf", "2a", 0, 0, 0], ["Hf", "4f", 0.25, 0.25, 0.5], ["S", "4h", 0.2529, 0, 0.5], ["S", "4i", 0, 0.2605, 0]], "relaxed_in": "r²SCAN", "starting_structure": "a guess, made by putting other elements into another crystal's structure, and relaxing or resizing it with learned potentials"}, "ground_state": {"method": "r²SCAN", "program": "dft", "energy_above_hull_meV_per_atom": 99, "magnetic_order": "none"}, "notes_on_the_results": {"notes": ["The DFT code found the electrons' ground state again for the spectrum, with its own PAW datasets, at the structure that an earlier build had relaxed. The spectrum's ε₁ includes, at each photon energy, the part from the empty bands above those that are summed, and from the atoms' cores where their datasets allow that.", "The free electrons' plasma energy is 5.56 eV (5.1 along a, 5.1 along b and 6.4 along c). The plasmon is given for light polarised along c, where the crystal conducts best. That polarisation's ε₁ first rises through zero at 2.85 eV, but with an ε₂ of 2.3 that is too damped to count as a plasmon. With such a loss a zero counts only if its width is under a fifth of its energy, and this one's width is 0.58 eV. The lowest zero that is sharp, or has little loss, is the plasmon at 20.95 eV.", "Up to 8 eV, the mean ε₂ of the transitions between bands has local peaks of 36 at 1.2 eV, 4.3 at 3.6 eV and 8.8 at 6.0 eV. For light polarised along c, the ε₂ of the transitions between bands is already over 1 at 0.3 eV, the lowest energy that is looked at, so no onset is given. A clear window, in which it stays under 1 just above the plasmon, is looked for only where the plasmon lies under 5 eV.", "At 633 nm, depending on the polarisation, it reflects 69% along a, 72% along b and 72% along c, a contrast of 3 points.", "Between 0.5 and 5 eV, a small sphere of it in water absorbs with its most prominent peak at 2.56 eV, where its cross-section for each volume is 76 μm² per μm³ and ε is −3.4 + 3.5i for the polarisation that absorbs most. The sphere's plasmon needs ε₁ near −3.5 and a small ε₂.", "From 0.84 eV to 1.17 eV, ε₁ is negative for one polarisation and positive for another, and that is the widest of several such stretches. But to count as hyperbolic it has to be larger in size than ε₂ in both, and no such range is 0.05 eV wide. Within that stretch it comes nearest at 0.96 eV, where ε is −13 + 26i along a, 16 + 26i along b and −33 + 12i along c."]}, "run_times": {"this_property": ["r²SCAN single point with independent-particle optics (7 atoms, 432 k-points, 55 empty bands, k·p interpolation between the k-points): 18 s on 16 vCPUs (Intel Xeon)."]}}